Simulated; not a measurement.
{"formula": "Rb2LiVCl6", "space_group": "C2/m", "property": "band gap and magnetic moments under pressure", "method": {"name": "r²SCAN+U (U = 1 eV on V), from cells of slightly less and more volume with the shape and atoms relaxed, at 0 K", "program": "dft", "known_error": "In our tests of r²SCAN on nine mostly stiff crystals without moments, the gap's dE/d ln V was on average 1.0 eV from the measured one and its dE/dP 7 meV per GPa, though a soft crystal's error per GPa can be many times that, and those tests say nothing of a magnet's slopes."}, "notes": ["The remaining notes are on the crystal's structure and ground state.", "In our tests on five chlorides and bromides, the gap in r²SCAN with a U was up to 1.5 eV too narrow.", "r²SCAN+U can choose the wrong magnetic order, or give one to a crystal that really has none.", "With a U, an order of the d orbitals can distort a crystal far more than it really does."], "caution": "Some of these results are doubtful; see the notes after them.", "structure": {"cell": {"a": 12.209, "b": 7.045, "c": 12.38, "beta": 109.17}, "sites": [["Rb", "4i", 0.1258, 0, 0.3775], ["Rb", "4i", 0.2916, 0, 0.8728], ["Li", "4i", 0.4132, 0, 0.2381], ["V", "2a", 0, 0, 0], ["V", "2d", 0, 0.5, 0.5], ["Cl", "4i", 0.1986, 0, 0.1208], ["Cl", "4i", 0.382, 0, 0.6219], ["Cl", "8j", 0.042, 0.2407, 0.8826], ["Cl", "8j", 0.1189, 0.2621, 0.6203]], "relaxed_in": "r²SCAN+U (U = 1 eV on V)", "starting_structure": "a calculated one from the Materials Cloud three-dimensional crystals database, as copied in the data set Massive Atomic Diversity"}, "values": {"gap_slope_with_pressure_meV_per_GPa": -23.2, "gap_slope_with_log_volume_eV": 0.52, "least_direct_gap_slope_with_log_volume_eV": 0.43, "log_moment_slope_with_log_volume": 0.05, "hydrostatic_bulk_modulus_GPa": 22.2}, "ground_state": {"method": "r²SCAN+U", "program": "dft", "energy_above_hull_meV_per_atom": 0, "band_gap_eV": 1.4, "magnetic_order": "ferromagnetic", "kind_of_order_is_decided_in_this_method": false}, "notes_on_the_results": {"notes": ["With 2% less and more volume (steps of 0.02 in ln V), and the shape and atoms relaxed, in the same magnetic order, the pressure changes by +0.47 and −0.42 GPa, which is a bulk modulus of 22.2 GPa. Each 1% of volume changes a by 0.34%, b by 0.34% and c by 0.31%, and the angles too.", "The r²SCAN+U gap changes by −10 meV when squeezed and by +10 meV when stretched, so dE/d ln V is 0.52 eV and dE/dP is −23.2 meV per GPa.", "The least direct gap changes by −9 meV when squeezed and by +9 meV when stretched, so its dE/d ln V is 0.43 eV and its dE/dP is −19.4 meV per GPa.", "The integral of the spin density's size, which is 0.23 μB per atom, changes by −0.09% when squeezed and by +0.09% when stretched, so d ln m/d ln V is 0.05. The net moment doesn't change.", "A slope of under 1 eV in the volume is within the method's error, so even its sign is unsure.", "The remaining notes are on the crystal's structure and ground state.", "The crystal's structure is within 0.1 Å of space group R-3m.", "The crystal's relaxation began in space group R-3m with 20 atoms in the primitive cell, and didn't keep that symmetry.", "The magnetic order is undecided, since the lowest states are too close to rank with confidence. The spins lie 7.0 Å or more apart and hardly couple, so they would be paramagnetic at all but the lowest temperatures.", "The gap depends on the order: in r²SCAN+U and on the same k-points, another state, with opposed spins and no net moment, has a gap that is 0.10 eV wider."]}, "run_times": {"this_property": ["r²SCAN+U relaxation in a fixed cell, 9 runs (20 atoms, 81 k-points, spin-polarised): from 23 s (1 step) to 80 s (5 steps) on 16 vCPUs (AMD EPYC), summing to 6.6 min.", "r²SCAN+U single point with band energies, 3 runs (20 atoms, 81 k-points, spin-polarised): from 21 s (bands at 16 k-points) to 41 s (bands at 34 k-points) on 16 vCPUs (AMD EPYC), summing to 97 s.", "Together these used 2.2 vCPU-hours."]}}